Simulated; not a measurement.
{"formula": "CeThIr2P2", "space_group": "P-3m1", "property": "orbital make-up of the electronic states", "method": {"name": "r²SCAN, with Löwdin's projections of the states", "program": "our DFT code", "known_error": "In our tests on 61 crystals, our DFT code and VASP agreed within 0.05 eV on a centre and 1 point on a share nine times in ten, but another choice of orbitals often changes a share by 10 to 60% of itself, and typically moves a centre by 0.1 eV, or by 0.3 for an early metal's d and 0.7 for a metal's p."}, "notes": ["Our DFT code projects the states on free atoms' orbitals, made orthogonal by Löwdin's method, and our own script averages over energy, so counts and shares are approximate.", "A shell's centre is the mean energy of the middle 80% of its filled states, over all its element's atoms, and its marks are the means around their 10% and 90% points. Its count includes its share of the bonds, so a formally empty shell has one too.", "Energies are from the Fermi level, and states are counted down to −12 eV, or −17 for Ce 5d, Th 6d and P 3p. A shell may have gaps between its marks, so its centre is a mean and needn't be a level. Weight in a distant band can pull a mark far out, and the centre too.", "Densities of states are of both spins, and are converged to about 5%, except beside narrow peaks and in dips. Those at the Fermi level are averaged over about 0.1 eV, so beside a steep edge they take in its tail.", "The rest of the states lies in shells that aren't named, such as most elements' outer s, or in no orbital, as between the atoms. Most metals' empty p shells aren't projected on, so their neighbours' counts and shares take in part of that weight.", "The d shells of Ce and Th are wide enough to take in part of the neighbours' states, so their weight in the filled states and at the Fermi level can be too high.", "The f shell of Th is empty in the free atom, so its count is mixed in from other states, and its weight in the filled states and at the Fermi level depends much on the projection.", "The remaining notes are on the crystal's structure and ground state.", "r²SCAN leaves the 4f electron of trivalent Ce at the Fermi level, which can make an insulator a metal. A partly filled 4f shell has several states in r²SCAN, and a calculation can end in one that is up to 0.1 eV per atom above the lowest."], "caution": "The crystal's structure or ground state is in some doubt; see the notes after the results.", "values": {"filled_shells": {"Ce 5d": {"electrons_per_atom": 2.3, "centre_eV": -3.18, "lower_mark_eV": null, "upper_mark_eV": -0.6}, "Ce 4f": {"electrons_per_atom": 1.1, "centre_eV": -0.81, "lower_mark_eV": -3.0, "upper_mark_eV": -0.1}, "Th 6d": {"electrons_per_atom": 2.6, "centre_eV": -3.28, "lower_mark_eV": null, "upper_mark_eV": -0.7}, "Th 5f": {"electrons_per_atom": 0.7, "centre_eV": -2.04, "lower_mark_eV": -5.0, "upper_mark_eV": -0.4}, "Ir 5d": {"electrons_per_atom": 8.0, "centre_eV": -3.12, "lower_mark_eV": -5.5, "upper_mark_eV": -1.1}, "P 3p": {"electrons_per_atom": 3.5, "centre_eV": -4.17, "lower_mark_eV": -6.2, "upper_mark_eV": -0.8}}, "states_at_the_fermi_level_per_eV_per_atom": 0.62, "mean_states_per_eV_per_atom_in_ranges_from_the_fermi_level": {"−1.5 to 0 eV": 0.71, "−0.3 to 0 eV": 0.44, "0 to 0.3 eV": 1.05, "0 to 1.5 eV": 1.82}, "shares_at_the_fermi_level_percent": {"Ce 4f": 50, "Th 6d": 12, "Ir 5d": 11, "Ce 5d": 10, "P 3p": 7, "Th 5f": 4, "the rest": 7}, "states_at_the_fermi_level_per_eV_per_atom_of_its_element": {"Ce 5d": 0.37, "Ce 4f": 1.86, "Th 6d": 0.43, "Th 5f": 0.16, "Ir 5d": 0.2, "P 3p": 0.13}}, "structure": {"cell": {"a": 4.121, "c": 8.026}, "sites": [["Ce", "1a", 0, 0, 0], ["Th", "1b", 0, 0, 0.5], ["Ir", "2d", "1/3", "2/3", 0.2627], ["P", "2d", "1/3", "2/3", 0.769]], "relaxed_in": "r²SCAN", "starting_structure": "a calculated one from the Alexandria database"}, "ground_state": {"method": "r²SCAN", "program": "our DFT code", "energy_above_hull_meV_per_atom": 0, "magnetic_order": "antiferromagnetic"}, "notes_on_the_results": {"notes": ["Part of Ce 5d lies far down, among the s bands, which pull its lower mark down to −8.7 eV, so that isn't given as a value.", "Part of Th 6d lies far down, among the s bands, which pull its lower mark down to −7.9 eV, so that isn't given as a value.", "Within 1.5 eV of the Fermi level the density of states, per eV and atom and averaged over about 0.1 eV, is highest (3.28) at +0.95 eV. It stays above half of that from +0.48 to +1.13 eV. Within 1.5 eV of the Fermi level it is lowest (0.41) at −0.20 eV.", "These states are calculated without spin–orbit coupling, which would split Ce 4f, Ir 5d, Th 5f and Th 6d.", "The remaining notes are on the crystal's structure and ground state.", "DFT often gives a metal weak moments that the real one lacks, so this one's may not be real."]}, "run_times": {"this_property": ["Our DFT code, r²SCAN single point with density of states (12 atoms, 486 k-points, 2,890-point k-mesh for the density of states, spin-polarised): 6.5 min on 16 vCPUs (Intel Xeon)."]}}